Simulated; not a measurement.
{"formula": "K2CdNiCl6", "space_group": "R-3m", "property": "electric field gradients and quadrupole couplings", "method": {"name": "r²SCAN+U+rVV10 (U = 2.4 eV on Ni)", "program": "our DFT code", "known_error": "In our tests on 74 crystals, none a known magnet or with a U, 83 quadrupole couplings lay typically 10% from the measured ones, but small ones can be far off, and in four salts with nearly degenerate d orbitals Fe's Mössbauer splittings were mostly 1.6 to 3 times too large."}, "notes": ["The gradients are for atoms at rest. Vzz is the tensor's principal value of largest size. A coupling is the size of eQVzz/h, for the isotope's tabulated quadrupole moment Q (Stone, IAEA, INDC(NDS)-0833, 2021). A site's number counts its element's sites in the structure's order.", "The gradients are those of the magnetic state, whose order, uneven filling of the orbitals or slight distortion can give a site a gradient or an asymmetry that the structure's symmetry forbids. Where it makes a site's atoms differ, the largest is given. An NQR line leaves out the hyperfine field of that order, which would split it.", "The remaining notes are on the crystal's structure and ground state.", "In our tests on five chlorides and bromides, the gap in r²SCAN with a U was up to 1.5 eV too narrow.", "r²SCAN+U+rVV10 can choose the wrong magnetic order, or give one to a crystal that really has none."], "caution": "Some of these results are doubtful; see the notes after them.", "values": {"sites": {"K1": {"Vzz_1e21_V_per_m2": 0.41, "asymmetry": 0.0, "isotope": "39K", "quadrupole_coupling_size_MHz": 0.597, "highest_NQR_line_MHz": 0.299}, "K2": {"Vzz_1e21_V_per_m2": 0.42, "asymmetry": 0.0, "isotope": "39K", "quadrupole_coupling_size_MHz": 0.615, "highest_NQR_line_MHz": 0.308}, "Cd": {"Vzz_1e21_V_per_m2": -1.64, "asymmetry": 0.04}, "Ni1": {"Vzz_1e21_V_per_m2": -0.036, "asymmetry": 0.48, "isotope": "61Ni", "quadrupole_coupling_size_MHz": 0.143, "highest_NQR_line_MHz": 0.074}, "Ni2": {"Vzz_1e21_V_per_m2": 0.21, "asymmetry": 0.04, "isotope": "61Ni", "quadrupole_coupling_size_MHz": 0.825, "highest_NQR_line_MHz": 0.413}, "Cl1": {"Vzz_1e21_V_per_m2": 13.1, "asymmetry": 0.05, "Vzz_axis": "along its bonds to Cd and Ni", "isotope": "35Cl", "quadrupole_coupling_size_MHz": 26.0, "highest_NQR_line_MHz": 13.0}, "Cl2": {"Vzz_1e21_V_per_m2": -7.18, "asymmetry": 0.39, "Vzz_axis": "at right angles to c", "isotope": "35Cl", "quadrupole_coupling_size_MHz": 14.2, "highest_NQR_line_MHz": 7.26}}}, "structure": {"cell": {"a": 6.974, "c": 35.843}, "sites": [["K", "6c", 0, 0, 0.1279], ["K", "6c", 0, 0, 0.2957], ["Cd", "6c", 0, 0, 0.414], ["Ni", "3a", 0, 0, 0], ["Ni", "3b", 0, 0, 0.5], ["Cl", "18h", 0.1606, 0.8394, 0.0389], ["Cl", "18h", 0.1644, 0.8356, 0.4608]], "relaxed_in": "r²SCAN+U+rVV10 (U = 2.4 eV on Ni)", "starting_structure": "a calculated one from the Alexandria database"}, "ground_state": {"method": "r²SCAN+U+rVV10", "program": "our DFT code", "energy_above_hull_meV_per_atom": 50, "magnetic_order": "antiferromagnetic"}, "notes_on_the_results": {"notes": ["By Löwdin's projections, Cl1's p orbital along the axis of Vzz holds 1.78 electrons, and the two across it 1.96 each on average; Cl2's p orbital along the axis of Vzz holds 1.96 electrons, and the two across it 1.85 each on average. These counts move charge from anions to cations, so they compare only between sites with like neighbours, and to about 0.03 electron. In our tests an imbalance of under 0.2 electron followed the gradient poorly.", "The gradient at Ni1 and Ni2 is less sure than the known error says. In our repeats of gradients over 0.3 × 10²¹ V/m² that passed our other checks, our DFT code's and VASP's sizes differed by over a quarter at 17 of 48 sites of Ni and 12 of 44 of Ir, against 4% of all others."]}, "run_times": {"this_property": ["Our DFT code, r²SCAN+U+rVV10 single point with electric field gradients (40 atoms, 54 k-points, spin-polarised): 75 s on 16 vCPUs (Intel Xeon).", "Our DFT code, r²SCAN+U+rVV10 single point (40 atoms, 54 k-points, spin-polarised): 2.3 min on 16 vCPUs (Intel Xeon).", "Together these used 57 vCPU-minutes."]}}